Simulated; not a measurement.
{"formula": "CsSbCl6", "space_group": "C2/c", "property": "band gap under pressure", "method": {"name": "r²SCAN+rVV10, from cells of slightly less and more volume with the shape and atoms relaxed, at 0 K", "program": "dft", "known_error": "In our tests of r²SCAN on nine mostly stiff crystals without moments, the gap's dE/d ln V was on average 1.0 eV from the measured one and its dE/dP 7 meV per GPa, though a soft crystal's error per GPa can be many times that."}, "notes": ["The slopes leave out spin–orbit coupling, which can change them.", "The remaining notes are on the crystal's structure and ground state.", "The gap of a halide in r²SCAN+rVV10 is typically 25 to 35% too narrow, by our tests."], "caution": "Some of these results are doubtful; see the notes after them.", "values": {"gap_slope_with_pressure_meV_per_GPa": 38.0, "gap_slope_with_log_volume_eV": -0.52, "least_direct_gap_slope_with_log_volume_eV": -0.52, "hydrostatic_bulk_modulus_GPa": 13.6}, "structure": {"cell": {"a": 12.176, "b": 6.334, "c": 12.263, "beta": 101.98}, "sites": [["Cs", "4e", 0, 0.1126, 0.25], ["Sb", "4c", 0.25, 0.25, 0], ["Cl", "8f", 0.0767, 0.3857, 0.8935], ["Cl", "8f", 0.1528, 0.058, 0.5402], ["Cl", "8f", 0.2142, 0.4186, 0.1638]], "relaxed_in": "r²SCAN+rVV10", "starting_structure": "a calculated one from the Materials Project"}, "ground_state": {"method": "r²SCAN+rVV10", "program": "dft", "energy_above_hull_meV_per_atom": 0, "band_gap_eV": 2.51, "band_gap_with_spin_orbit_eV": 2.51, "magnetic_order": "none"}, "notes_on_the_results": {"notes": ["With 2% less and more volume (steps of 0.02 in ln V), and the shape and atoms relaxed, the pressure changes by +0.29 and −0.25 GPa, which is a bulk modulus of 13.6 GPa. Each 1% of volume changes a by 0.27%, b by 0.45% and c by 0.30%, and the angles too.", "The r²SCAN+rVV10 gap changes by +11 meV when squeezed and by −10 meV when stretched, so dE/d ln V is −0.52 eV and dE/dP is 38.0 meV per GPa.", "The gap stays direct, so the least direct gap has nearly the same slope.", "A slope of under 1 eV in the volume is within the method's error, so even its sign is unsure.", "The remaining notes are on the crystal's structure and ground state.", "Learned potentials relaxed some other structures of this formula and put them higher, and DFT didn't calculate them, so one may still be lower."]}, "run_times": {"this_property": ["r²SCAN+rVV10 relaxation in a fixed cell, 7 runs (16 atoms, 80 k-points): from 5 s (1 step) to 13 s (4 steps) on 16 vCPUs (AMD EPYC), summing to 59 s.", "r²SCAN+rVV10 single point with band energies, 3 runs (16 atoms, 24 k-points, bands at 32 k-points): 5 to 6 s each on 16 vCPUs (AMD EPYC), summing to 16 s.", "Together these used 20 vCPU-minutes."]}}